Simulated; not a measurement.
{"formula": "Au3NbTe4", "space_group": "P-43m", "property": "Seebeck coefficient against doping and temperature", "of": {"carriers": "holes"}, "method": {"name": "Boltzmann equation at a constant relaxation time, on HSE06's bands with spin–orbit coupling, as our own script fitted them to its levels and r²SCAN's", "program": "The DFT code and BoltzTraP2 26.3.1", "known_error": "In our only tests with gaps over 1 eV in r²SCAN, on three oxides and TiCoSb, whose gaps reach 2.2 eV, it fell short of all 14 measured coefficients, typically by a third."}, "notes": ["BoltzTraP2 interpolated the bands from 123 k-points that symmetry leaves distinct, and misses further points near the edges by about 3 meV.", "Each mass is that of one parabolic band with as many holes and the same conductivity or Seebeck coefficient.", "While one sign of carrier conducts, the coefficient depends on how the relaxation time changes with energy, and not on its length. The second set of values has scattering in proportion to the density of states, which in doped crystals missed measurements by more, nearly always falling short, and sometimes had the wrong sign.", "Doping only moves the Fermi level in the static crystal's bands, which is crude at 10²¹ per cm³. Phonon drag and polarons are left out, and whether the crystal can be so doped or so heated isn't calculated.", "The remaining notes are on the crystal's structure and ground state.", "Without spin–orbit coupling, a narrow gap in r²SCAN+rVV10 of a compound of Sb, Te, Hg or Tl can be too wide as well as too narrow."], "caution": "Some of these results are doubtful; see the notes after them.", "structure": {"cell": {"a": 6.209}, "sites": [["Au", "3c", 0, 0.5, 0.5], ["Nb", "1b", 0.5, 0.5, 0.5], ["Te", "4e", 0.2462, 0.2462, 0.2462]], "relaxed_in": "r²SCAN+rVV10", "starting_structure": "a calculated one from the Alexandria database"}, "values": {"net_doping_per_cm3": [1e+18, 1e+19, 1e+20, 1e+21], "seebeck_coefficient_microvolt_per_K": {"300 K": [407, 216, 77, 42], "600 K": [509, 314, 146, 78], "900 K": [584, 389, 210, 109]}, "seebeck_coefficient_with_scattering_by_density_of_states_microvolt_per_K": {"300 K": [350, 163, 36, -36], "600 K": [440, 246, 78, -29], "900 K": [499, 302, 120, -12]}, "conductivity_over_relaxation_time_1e18_per_ohm_m_s": {"300 K": [0.083, 0.82, 7.0, 43], "600 K": [0.073, 0.72, 6.5, 40], "900 K": [0.062, 0.61, 5.6, 36]}, "undoped_seebeck_coefficient_microvolt_per_K": {"900 K": 591}, "undoped_seebeck_coefficient_with_scattering_by_density_of_states_microvolt_per_K": {"900 K": 785}, "undoped_conductivity_over_relaxation_time_1e18_per_ohm_m_s": {"900 K": 0.0023}, "undoped_carriers_of_each_sign_per_cm3": {"900 K": 3.1e+16}, "fermi_level_below_the_valence_band_top_eV": {"300 K": [-0.06, 0.01, 0.13, 0.41], "600 K": [-0.18, -0.05, 0.11, 0.38], "900 K": [-0.33, -0.14, 0.06, 0.34]}, "conductivity_mass_in_electron_masses": {"300 K": [0.34, 0.34, 0.4, 0.66], "600 K": [0.39, 0.39, 0.44, 0.71], "900 K": [0.46, 0.46, 0.5, 0.79]}, "seebeck_mass_in_electron_masses": {"300 K": [0.51, 0.51, 0.57, 1.4], "600 K": [0.56, 0.57, 0.63, 1.3], "900 K": [0.68, 0.68, 0.75, 1.3]}, "highest_power_factor_over_relaxation_time_1e10_W_per_m_K2_s": {"300 K": 7.4, "600 K": 24, "900 K": 42}, "doping_at_that_power_factor_per_cm3": {"300 K": 1e+21, "600 K": 1e+21, "900 K": 1e+21}, "seebeck_coefficient_at_that_power_factor_microvolt_per_K": {"300 K": 42, "600 K": 78, "900 K": 109}, "with_a_coefficient_of_at_least_100_microvolt_per_K": {"highest_power_factor_over_relaxation_time_1e10_W_per_m_K2_s": {"300 K": 4.5, "600 K": 15}, "doping_at_that_power_factor_per_cm3": {"300 K": 4e+19, "600 K": 3e+20}, "seebeck_coefficient_at_that_power_factor_microvolt_per_K": {"300 K": 128, "600 K": 101}}, "gap_of_these_bands_eV": 1.46}, "ground_state": {"method": "r²SCAN+rVV10", "program": "dft", "energy_above_hull_meV_per_atom": 1, "magnetic_order": "none"}, "notes_on_the_results": {"notes": ["The bands are r²SCAN's, corrected by a fit to HSE06's own levels at 34 k-points. Near the edges the fit misses a point that is left out of it by about 7 meV, on average.", "The bands have a gap of 1.46 eV, against a gap of 1.11 eV in r²SCAN with spin–orbit coupling.", "Within 0.3 eV of their top, the valence bands have maxima at R (one valley, shared by 2 bands). Near the conduction band's bottom the fit misses one of HSE06's own levels by 37 meV. Valleys with a barrier of under 15 meV between them count as one.", "The undoped values hang on the gap, and the coefficient above all on the assumption that electrons and holes have the same relaxation time. At 900 K they hold only for a perfect crystal, since a real one's defects can outnumber so few carriers. At 900 K the coefficient can be tens of μV/K off, since the sums count no state over 18 kT from the Fermi level. At 300 and 600 K the gap is too wide for the sums to give them.", "The highest power factor is sought among the dopings of 10¹⁷ to 10²¹ per cm³ that give the coefficient the carriers' own sign, and leave the Fermi level within 0.5 eV of the gap. At 300, 600 and 900 K it is still rising at one of those limits. At 300 and 600 K its coefficient is under 100 μV/K in size, so the carriers' own conduction of heat would leave a poor thermoelectric."]}, "run_times": {"this_property": ["r²SCAN single point, 2 runs (8 atoms): 8 s (54 k-points) and 11 s (256 k-points) on 4 vCPUs (AMD EPYC).", "r²SCAN single point with band energies, 2 runs (8 atoms, 54 k-points): 11 s (bands at 14 k-points) and 13 s (bands at 19 k-points) on 4 vCPUs (AMD EPYC).", "r²SCAN+SOC single point with band energies, 3 runs (8 atoms, 54 k-points): from 16 s (bands at 19 k-points) to 42 s (bands at 91 k-points) on 16 vCPUs (Intel Xeon), summing to 85 s.", "r²SCAN+SOC single point with band energies, 3 runs (8 atoms, 54 k-points): from 12 s (bands at 4 k-points) to 16 s (bands at 8 k-points) on 4 vCPUs (AMD EPYC), summing to 41 s.", "Gaussian-process model of a hybrid's correction to the bands, 3 runs: 1 to 2 s each on 4 vCPUs (AMD EPYC), summing to 5 s.", "HSE06+SOC single point with band energies, 3 runs (8 atoms, 3×3×3 k-mesh, light settings): from 2.0 min (bands at 9 k-points) to 8.1 min (bands at 12 k-points) on 16 vCPUs (Intel Xeon), summing to 13 min.", "BoltzTraP2, band interpolation and Boltzmann transport (8 atoms, 18 bands, 123 irreducible k-points): 9 s on 4 vCPUs (AMD EPYC).", "BoltzTraP2, band interpolation and search for valleys (8 atoms, 18 bands, 123 irreducible k-points): 7 s on 4 vCPUs (AMD EPYC).", "Together these used 4.0 vCPU-hours."]}}